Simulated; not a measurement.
{"formula": "KNaMnO2", "space_group": "Cccm", "property": "effective masses", "method": {"name": "r²SCAN+U without spin–orbit coupling or phonons, as the bare bands' conductivity masses, averaged over each edge's carriers at 300 K", "program": "The DFT code and BoltzTraP2 26.3.1"}, "notes": ["A carrier's mass is the harmonic mean over directions.", "The distance to the next band is the least at one k-point, among the states within 0.1 eV of the edge.", "The moments are held in their order, which a real crystal may have lost at 300 K. Another order, even of nearly the same energy, can halve or double a heavy mass.", "Values are capped at 50 mₑ. A heavier mass is only rough, and the interpolation's noise can make it far too light.", "These masses can depend strongly on the U, and with the same U two codes differed by a quarter in one of our tests. Real carriers in such a crystal may hop as small polarons, which are left out.", "Coordinates of k are in the reciprocal axes of the conventional cell.", "The remaining notes are on the crystal's structure and ground state.", "In our tests on oxides of divalent Mn or Ni, the gap in r²SCAN with a U was mostly too narrow, by up to 1.8 eV.", "r²SCAN+U can choose the wrong magnetic order, or give one to a crystal that really has none."], "caution": "Some of these results are doubtful; see the notes after them.", "structure": {"cell": {"a": 9.294, "b": 9.605, "c": 6.939}, "sites": [["K", "4a", 0, 0, 0.25], ["K", "4e", 0.25, 0.25, 0], ["Na", "8g", 0.3512, 0, 0.25], ["Mn", "8l", 0.1076, 0.7323, 0], ["O", "8h", 0, 0.3019, 0.25], ["O", "8l", 0.2216, 0.9152, 0]], "relaxed_in": "r²SCAN+U (U = 1.7 eV on Mn)", "starting_structure": "a calculated one from the Materials Project"}, "values": {"electron_mass_mₑ": 0.42, "electron_masses_by_direction_mₑ": {"along c": 0.41, "along b": 0.42, "along a": 0.44}, "electron_density_of_states_mass_mₑ": 0.41, "effective_density_of_conduction_states_at_300_K_per_cm3": 6.7e+18, "conduction_bottom_at": "Γ", "distance_to_the_next_conduction_band_of_its_spin_eV": 2.28, "hole_mass_mₑ": 16, "hole_masses_by_direction_mₑ": {"along c": 9.5, "along a": 15, "along b": "over 50"}, "hole_density_of_states_mass_mₑ": 19, "effective_density_of_valence_states_at_300_K_per_cm3": 2.1e+21, "valence_top_at": "near k = (0, 1, 0.22)", "distance_to_the_next_valence_band_of_its_spin_eV": 0.0}, "ground_state": {"method": "r²SCAN+U", "program": "dft", "energy_above_hull_meV_per_atom": 0, "magnetic_order": "antiferromagnetic"}, "notes_on_the_results": {"notes": ["Holes, whose edge lies at a point near k = (0, 1, 0.22): 9.49 mₑ along c, 15.0 along a and 70 along b, with a harmonic mean of 16.1. Their density-of-states mass, with all bands and valleys, is 19.0 mₑ. At the edge's own wavevector, the next band of its spin lies 0.15 eV lower. Among the states within 0.1 eV of the edge, that vertical distance falls to zero.", "HSE06 puts the valence top at zone-boundary point k = (0, 1, 0), so the holes' masses may differ from these."], "on_the_method": {"known_error": "We have no test on magnets or on bands as narrow as its holes', whose masses depend strongly on the functional and the U, and whose real carriers often hop as small polarons."}}, "run_times": {"this_property": ["r²SCAN+U single point with band energies, 6 runs (20 atoms, 128 k-points, spin-polarised): from 35 s (bands at 29 k-points) to 1.7 min (bands at 320 k-points) on 16 vCPUs (AMD EPYC), summing to 7.5 min.", "BoltzTraP2, band interpolation and Boltzmann transport (20 atoms, 14 bands, 492 irreducible k-points): 27 s on 4 vCPUs (Intel Xeon).", "Together these used 2.0 vCPU-hours."]}}